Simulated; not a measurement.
{"formula": "NiRu5Al6", "space_group": "Immm", "property": "plasma frequency and Fermi velocity", "method": {"name": "r²SCAN", "program": "The DFT code and BoltzTraP2 26.3.1", "known_error": "In our tests on 28 metals, its plasma frequencies missed the measured ones by 13% in the median and were mostly too high, most of all in the magnets Fe and FeSn, at 1.7 and 2.6 times the measured."}, "notes": ["BoltzTraP2 interpolated the bands from 1513 irreducible k-points. The sums over the Fermi surface are at 300 K, without spin–orbit coupling. The plasma frequency is Drude's, unscreened. All electrons are taken to have one mean free path λ, which isn't calculated. Correlations that make electrons heavier are left out."], "values": {"plasma_frequency_eV": 4.91, "rms_fermi_velocity_1e5_m_per_s": 4.13, "resistivity_times_mean_free_path_1e-16_ohm_m2": 10.1, "lowest_plasma_frequency_eV": 4.32, "highest_plasma_frequency_eV": 5.31, "resistivity_times_mean_free_path_along_best_axis_1e-16_ohm_m2": 9.32, "resistivity_times_mean_free_path_along_worst_axis_1e-16_ohm_m2": 12.2}, "structure": {"cell": {"a": 4.189, "b": 5.95, "c": 12.554}, "sites": [["Ni", "2a", 0, 0, 0], ["Ru", "2d", 0.5, 0, 0.5], ["Ru", "4i", 0, 0, 0.3323], ["Ru", "4j", 0.5, 0, 0.1603], ["Al", "4h", 0, 0.2448, 0.5], ["Al", "8l", 0, 0.2522, 0.1679]], "relaxed_in": "r²SCAN", "starting_structure": "a calculated one from the Alexandria database"}, "ground_state": {"method": "r²SCAN", "program": "dft", "energy_above_hull_meV_per_atom": 8, "magnetic_order": "none"}, "notes_on_the_results": {"notes": ["The plasma frequency is 5.31 eV along a, 5.05 along b and 4.32 along c, with a root mean square of 4.91. On their own k-mesh, these sums have 0.71 states per eV and atom at the Fermi level.", "The resistivity times λ is 9.32 × 10⁻¹⁶ Ω m² along a, 9.35 along b and 12.2 along c, with a harmonic mean of 10.1."]}, "run_times": {"this_property": ["r²SCAN single point with band energies, 8 runs (12 atoms, 320 k-points): from 7 s (bands at 93 k-points) to 19 s (bands at 756 k-points) on 16 vCPUs (AMD EPYC), summing to 2.0 min.", "BoltzTraP2, band interpolation and Boltzmann transport, 4 runs (12 atoms, 7 bands): from 6 s (93 irreducible k-points) to 18 s (1,513 irreducible k-points) on 4 vCPUs (Intel Xeon), summing to 46 s.", "Together these used 35 vCPU-minutes."]}}